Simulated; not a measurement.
{"material": "amorphous Y₆₀Sr₄₀ oxynitride with 8% N", "family": "amorphous high-κ oxides", "design": {"base": "Y", "second": "Sr", "second_percent": 40, "third": null, "third_percent": 0, "fourth": null, "fourth_percent": 0, "nitrogen": 8}, "nominal_atomic_percent": {"N": 4.44, "O": 51.11, "Sr": 17.78, "Y": 26.67}, "method": "One cell of this glass, which learned potentials quenched from the melt and DFT then relaxed. One cell's values scatter about the glass's. Springs kept the hot anions from pairing. So fast a quench leaves more disorder than a real glass has, and the composition may really crystallise or unmix. VASP then calculated the cells in r²SCAN+rVV10 at one k-point, without spin. A cell counts as relaxed if no force is over 0.15 eV/Å. A learned potential proposes how the ions follow a strain or a field, and directions in which it slides are pinned. That can leave one cell's modulus a fifth too high. The moduli are Voigt's averages, an upper bound. Neighbours are counted within 1.32 times the cation's usual distance to its three nearest anions, and their means are over the cations. The mean bond length averages each kind of bond's median. The formation energy is from the elements' crystals and molecules, whose runs had their own cutoff and k-meshes, with no correction. The electrons' responses are plain r²SCAN's. The spectrum is of independent electrons on a finer mesh, with the empty bands raised by HSE06's shift. Tauc's line is fitted where α is 30,000 to 200,000 per cm, and no gap is given where it ends well below the cells' lowest transitions. The index is at 633 nm, from ε∞ in a finite field, with that spectrum's dispersion.", "check_against_measurements": {"summary": "Against measurements on dense films and bulk glasses of oxides and oxynitrides, this method's mean error, and its root-mean-square error in a change, were: density 1% low and 5% (45 cases); Young's modulus 18% low and 21% (29 cases); index 1% high and 3% (34 cases); dielectric constant κ 3% low and 37% (76 cases); Tauc gap 13% low and 23% (31 cases, and 1 with no value). Over amorphous materials of all sorts, they were 1% high and 2% for 50 bond lengths, and 1% high and 13% for 53 coordination numbers. No formation energy or thermal conductivity was compared.", "properties": {"density": {"bar": "met", "least_change_taken_as_resolved": "12%"}, "Young's modulus": {"bar": "missed, with an error in a change of 21% (23% among films), against a bar of 11% and 64% for predicting no change", "least_change_taken_as_resolved": "26%"}, "refractive index": {"bar": "missed, with an error in a change of 4.1% among films, against a bar of 3.5% and 19% for predicting no change", "least_change_taken_as_resolved": "7%"}, "dielectric constant κ": {"bar": "missed, with an error in a change of 37% (45% among films), against a bar of 15% and 90% for predicting no change", "least_change_taken_as_resolved": "57%"}, "Tauc gap": {"bar": "missed, with an error in a change of 23%, against a bar of 9% and 39% for predicting no change", "least_change_taken_as_resolved": "26%"}, "mean bond length": {"bar": "missed, with an error in a change of 2.7% among films, against a bar of 2% and 22% for predicting no change", "least_change_taken_as_resolved": "4%"}, "mean coordination number": {"bar": "missed, with an error in a change of 13% (15% among films), against a bar of 10% and 69% for predicting no change", "least_change_taken_as_resolved": "17%"}}}, "atoms_in_the_cell": {"N": 4, "O": 50, "Sr": 17, "Y": 26}, "density_g_per_cm3": 4.792, "youngs_modulus_gpa": 83.347, "mean_coordination": 5.698, "mean_bond_length_angstrom": 2.375, "formation_energy_ev_per_atom": -3.291, "static_dielectric_constant": 18.89, "refractive_index": 1.977, "tauc_gap_ev": 3.701, "bulk_modulus_gpa": 72.756, "shear_modulus_gpa": 31.834, "electronic_dielectric_constant": 3.757, "hse06_gap_between_levels_at_gamma_ev": 3.271, "failures": [], "structure_from_the_learned_potential": {"cubic_cell_side_angstrom": 11.749, "positions_angstrom": {"N": [[4.184, 6.808, 7.127], [4.568, 4.016, 0.983], [10.299, 1.75, 0.031], [1.52, 5.628, 1.13]], "O": [[6.622, 6.219, 9.041], [11.025, 5.163, 3.117], [11.108, 3.041, 6.086], [5.656, 10.316, 9.67], [3.532, 1.817, 9.971], [1.804, 1.935, 0.773], [1.431, 8.925, 6.866], [1.607, 11.306, 11.028], [9.501, 5.941, 6.187], [10.084, 9.038, 7.312], [0.616, 3.904, 10.641], [3.414, 8.796, 9.603], [1.652, 11.373, 3.503], [6.831, 8.735, 7.299], [9.297, 3.047, 8.515], [7.78, 11.352, 0.982], [6.305, 3.592, 9.918], [8.454, 9.491, 10.668], [3.351, 3.86, 7.092], [8.112, 3.755, 4.126], [2.658, 3.871, 4.251], [1.729, 6.863, 4.195], [2.354, 11.423, 8.11], [5.864, 1.765, 3.768], [6.947, 7.516, 4.561], [10.544, 7.686, 0.91], [3.775, 5.419, 10.099], [10.625, 10.982, 1.471], [11.557, 11.655, 6.021], [5.737, 7.703, 11.294], [7.549, 0.864, 9.926], [1.793, 9.253, 1.309], [1.046, 5.985, 7.151], [5.291, 4.976, 3.933], [10.707, 1.66, 3.41], [8.323, 0.749, 7.036], [4.534, 11.166, 0.768], [6.101, 3.396, 6.775], [4.644, 9.856, 4.624], [3.187, 1.381, 5.866], [4.142, 7.223, 2.263], [0.581, 2.122, 8.465], [7.618, 2.504, 1.088], [7.183, 5.557, 1.222], [0.891, 7.574, 10.09], [10.632, 8.921, 3.793], [10.746, 11.593, 9.292], [7.191, 8.773, 1.79], [8.64, 11.06, 3.728], [9.819, 5.767, 10.15]], "Sr": [[5.742, 1.642, 11.44], [5.982, 11.183, 2.968], [11.36, 4.401, 8.254], [8.442, 7.184, 11.564], [8.827, 3.556, 10.914], [11.503, 7.514, 5.778], [0.068, 3.343, 1.64], [2.751, 10.864, 5.809], [2.807, 8.838, 3.358], [8.026, 1.456, 4.854], [7.087, 5.325, 5.631], [0.065, 9.491, 11.444], [8.838, 7.033, 8.255], [1.119, 2.045, 4.723], [8.631, 9.167, 5.37], [7.813, 10.571, 8.429], [3.107, 7.595, 0.018]], "Y": [[4.929, 4.842, 8.27], [5.738, 5.316, 11.246], [10.453, 1.462, 7.453], [5.449, 8.101, 9.093], [9.203, 11.695, 10.903], [2.638, 1.903, 7.959], [2.808, 3.673, 11.307], [3.321, 5.164, 2.549], [9.219, 9.503, 2.055], [6.486, 3.66, 2.467], [0.056, 10.346, 7.735], [2.2, 7.513, 8.322], [6.4, 9.877, 11.711], [5.381, 8.233, 5.821], [6.22, 7.022, 2.56], [4.53, 2.896, 5.169], [0.225, 6.925, 2.489], [7.321, 2.334, 8.318], [10.058, 4.353, 4.772], [2.623, 5.544, 5.805], [0.024, 5.98, 11.14], [2.35, 11.55, 1.315], [11.248, 11.167, 3.787], [3.47, 10.979, 9.87], [0.446, 1.474, 10.611], [9.186, 1.176, 1.853]]}}, "structure_relaxed_by_dft": {"cubic_cell_side_angstrom": 11.729, "positions_angstrom": {"N": [[4.195, 6.797, 7.114], [4.564, 4.032, 1.005], [10.283, 1.764, 0.032], [1.536, 5.631, 1.116]], "O": [[6.631, 6.203, 9.046], [11.004, 5.176, 3.093], [11.046, 3.024, 6.073], [5.657, 10.286, 9.629], [3.51, 1.826, 9.967], [1.794, 1.932, 0.776], [1.448, 8.904, 6.844], [1.584, 11.282, 11.006], [9.496, 5.952, 6.162], [10.08, 9.031, 7.302], [0.622, 3.902, 10.614], [3.404, 8.781, 9.587], [1.643, 11.357, 3.499], [6.838, 8.697, 7.272], [9.27, 3.024, 8.516], [7.747, 11.335, 0.982], [6.275, 3.573, 9.902], [8.45, 9.478, 10.663], [3.349, 3.852, 7.08], [8.09, 3.773, 4.133], [2.637, 3.851, 4.245], [1.735, 6.855, 4.18], [2.351, 11.402, 8.112], [5.864, 1.771, 3.757], [6.945, 7.506, 4.547], [10.522, 7.663, 0.892], [3.763, 5.424, 10.086], [10.596, 10.96, 1.448], [11.545, 11.62, 6.016], [5.726, 7.689, 11.273], [7.528, 0.846, 9.922], [1.757, 9.215, 1.317], [1.038, 5.968, 7.132], [5.269, 4.979, 3.955], [10.696, 1.662, 3.403], [8.294, 0.738, 7.023], [4.494, 11.127, 0.72], [6.091, 3.382, 6.768], [4.65, 9.862, 4.613], [3.195, 1.374, 5.872], [4.145, 7.229, 2.268], [0.575, 2.113, 8.435], [7.593, 2.49, 1.106], [7.195, 5.535, 1.207], [0.865, 7.58, 10.051], [10.637, 8.896, 3.766], [10.702, 11.573, 9.258], [7.184, 8.746, 1.779], [8.656, 11.047, 3.717], [9.809, 5.749, 10.133]], "Sr": [[5.731, 1.634, 11.437], [5.982, 11.176, 2.954], [11.328, 4.381, 8.236], [8.419, 7.167, 11.526], [8.795, 3.562, 10.905], [11.497, 7.508, 5.766], [0.063, 3.346, 1.644], [2.737, 10.851, 5.797], [2.802, 8.836, 3.355], [8.031, 1.469, 4.847], [7.072, 5.325, 5.65], [0.046, 9.478, 11.419], [8.845, 7.022, 8.241], [1.109, 2.031, 4.742], [8.635, 9.132, 5.352], [7.847, 10.531, 8.416], [3.108, 7.588, 0.021]], "Y": [[4.925, 4.817, 8.272], [5.725, 5.313, 11.229], [10.423, 1.437, 7.449], [5.441, 8.081, 9.064], [9.199, 11.679, 10.899], [2.639, 1.904, 7.957], [2.799, 3.69, 11.314], [3.305, 5.172, 2.562], [9.212, 9.469, 2.041], [6.471, 3.662, 2.471], [0.089, 10.323, 7.749], [2.203, 7.487, 8.308], [6.39, 9.858, 11.678], [5.372, 8.226, 5.791], [6.221, 6.996, 2.55], [4.524, 2.898, 5.162], [0.234, 6.942, 2.471], [7.297, 2.307, 8.31], [10.041, 4.363, 4.749], [2.626, 5.531, 5.793], [0.024, 5.979, 11.118], [2.317, 11.538, 1.311], [11.206, 11.153, 3.778], [3.474, 10.961, 9.878], [0.454, 1.494, 10.596], [9.174, 1.173, 1.854]]}}, "run_times": ["melt and quench on the learned potential PET-MAD-S 1.6 (with VASP's single points, to correct its pressure), 6 runs (97 to 101 atoms): 6,452 to 10,009 s each on 4 vCPUs (AMD EPYC).", "r²SCAN+rVV10 relaxation in VASP, 6 runs (97 to 101 atoms): 410 to 2,840 s each on 16 vCPUs (AMD EPYC).", "r²SCAN response to a field in VASP, 4 runs (97 to 101 atoms): 2,995 to 5,240 s each on 16 vCPUs (AMD EPYC).", "r²SCAN+rVV10 force constants in VASP, 4 runs (97 to 101 atoms): 699 to 1,219 s each on 16 vCPUs (AMD EPYC, Intel Xeon).", "r²SCAN+rVV10 elastic constants in VASP, 6 runs (97 to 101 atoms): 1,110 to 1,908 s each on 16 vCPUs (AMD EPYC).", "HSE06 levels in VASP, 4 runs (97 to 101 atoms): 392 to 813 s each on 16 vCPUs (AMD EPYC, Intel Xeon).", "r²SCAN optical spectrum in VASP, 4 runs (97 to 101 atoms): 1,284 to 1,850 s each on 16 vCPUs (AMD EPYC)."]}